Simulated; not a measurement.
{"formula": "SrSc2S4", "space_group": "Pnma", "property": "point defect", "of": {"defect": "interstitial H"}, "method": {"name": "DD-RSH-CAM supercell at one k-point, with the atoms held where r²SCAN left them after a search in PBEsol, and corrected for its size", "program": "VASP 6.6.1, with our DFT code for the band gap and the permittivities, and pydefect 0.10.1 for the correction", "known_error": "Hydrogen's levels were 0.13 eV from measured ones on average in eight semiconductors."}, "notes": ["Charges from +1 to −1 were calculated, in a supercell of 84 atoms whose images lie 11.4 Å apart. There, at one mean-value k-point, away from Γ, VASP relaxed eleven defect structures with PBEsol, and then, with r²SCAN, the best at each charge that the defect held. A relaxation stops, often at its first step in the second functional, once it is predicted to gain under 4 meV more in the first or 8 meV in the second, and that gain is counted. One that runs out of steps may have up to 50 meV left. The size correction (after Kumagai and Oba) uses a static permittivity of 15.1 to 18.8 by axis.", "Only its likeliest places were calculated, so a lower one may have been missed. Only the nearest neighbours are listed, so longer bonds may be left out.", "The remaining notes are on the crystal's structure and ground state.", "The gap in r²SCAN is typically 20 to 30% too narrow, by our tests."], "values": {"host_band_gap_eV": 2.76, "stable_charges": [1, -1], "transition_levels": [{"charges": "+1/-1", "above_valence_band_eV": 2.21, "below_conduction_band_eV": 0.55}]}, "structure": {"cell": {"a": 11.692, "b": 3.793, "c": 13.707}, "sites": [["Sr", "4c", 0.2392, 0.25, 0.1661], ["Sc", "4c", 0.0598, 0.25, 0.3903], ["Sc", "4c", 0.0811, 0.25, 0.9014], ["S", "4c", 0.0863, 0.25, 0.5747], ["S", "4c", 0.2964, 0.25, 0.8398], ["S", "4c", 0.3777, 0.25, 0.5269], ["S", "4c", 0.4721, 0.25, 0.2844]], "relaxed_in": "r²SCAN", "starting_structure": "a measured one from the Crystallography Open Database"}, "ground_state": {"method": "r²SCAN", "program": "our DFT code", "energy_above_hull_meV_per_atom": 0, "magnetic_order": "none"}, "notes_on_the_results": {"notes": ["VASP then ran DD-RSH-CAM on two of the defect's structures and on the perfect cell, with the atoms held. Those are the states that were stable in r²SCAN or might become so, and the hybrid hasn't tested any other charge. The valence-band top is the perfect cell's highest level, moved by r²SCAN's step from its k-point to the true top, and the gap of 2.8 eV is DD-RSH-CAM's by our DFT code. DD-RSH-CAM's share of exact exchange falls from 100% at short range to 16% at long range, which is the inverse of the crystal's electronic permittivity, and is half way between at 0.4 Å.", "As the Fermi level rises through the gap, the defect's charge goes from +1 to −1. (+1/−1) lies 2.21 eV above the valence-band top and 0.55 eV below the conduction-band bottom. It takes more than one electron at once (negative U), and there the charge 0 lies 0.52 eV higher by a hydrogen-like estimate.", "Counting from the valence-band top, the study from r²SCAN's energies, in HSE06's gap of 2.3 eV, has (+1/−1) at 1.88 eV. That puts (+1/−1) 0.45 eV below HSE06's conduction-band bottom.", "At a charge of +1, it has 1 S at 1.37 Å. At a charge of −1, it has 2 Sc at 1.91 Å."]}, "run_times": {"this_property": ["Our DFT code, r²SCAN DFPT permittivity and Born charges with their ground state (28 atoms, 24 k-points, further k-points of its own for the field's response): 60 s on 16 vCPUs (AMD EPYC).", "Our DFT code, RPA@r²SCAN dielectric matrix at one q-point with its ground state (28 atoms, 2 k-points, 2,536 empty bands, 100 eV screening cutoff): 2.9 min on 16 vCPUs (AMD EPYC).", "Our DFT code, DD-RSH-CAM single point (28 atoms, 24 k-points): 1.9 min on 32 vCPUs (AMD EPYC).", "Our DFT code, DD-RSH-CAM's screened stand-in single point with band energies (28 atoms, 24 k-points, bands at 2 k-points): 4.8 min on 32 vCPUs (AMD EPYC).", "Our DFT code, r²SCAN single point (28 atoms, 20 k-points): 49 s on 4 vCPUs (Intel Xeon Platinum 8259CL).", "Our DFT code, HSE06 single point with band energies (28 atoms, 24 k-points, bands at 2 k-points): 4.1 min on 32 vCPUs (AMD EPYC).", "Our DFT code, r²SCAN single point with band energies (28 atoms, 48 k-points, bands at 4 k-points): 11 s on 16 vCPUs (AMD EPYC).", "Our DFT code, r²SCAN DFPT Γ-point phonons, permittivity and Born charges with their ground state (28 atoms, 24 k-points, further k-points of its own for the field's response): 2.6 min on 16 vCPUs (AMD EPYC).", "pydefect, finite-size charge corrections, 13 runs: 2 s each on 4 vCPUs, summing to 26 s.", "Its runs, timed or not, include those on the perfect crystal, and the semilocal search for the defect's structures."]}}